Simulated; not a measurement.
{"formula": "TlNbWO6", "space_group": "Imma", "property": "orbital make-up of the electronic states", "method": {"name": "r²SCAN, with Löwdin's projections of the states", "program": "our DFT code", "known_error": "In our tests on 61 crystals, our DFT code and VASP agreed within 0.05 eV on a centre and 1 point on a share nine times in ten, but another choice of orbitals often changes a share by 10 to 60% of itself, and typically moves a centre by 0.1 eV, or by 0.3 for an early metal's d and 0.7 for a metal's p."}, "notes": ["Our DFT code projects the states on free atoms' orbitals, made orthogonal by Löwdin's method, and our own script averages over energy, so counts and shares are approximate.", "A shell's centre is the mean energy of the middle 80% of its filled states, over all its element's atoms, and its marks are the means around their 10% and 90% points. Its count includes its share of the bonds, so a formally empty shell has one too.", "What a shell has below the lowest energy that is counted, as in the 2s bands of N, O and F, is left out, so its count can be short.", "Energies are from the valence-band top, and states are counted down to −12 eV, or −17 for Tl 6s. A shell may have gaps between its marks, so its centre is a mean and needn't be a level. Weight in a distant band can pull a mark far out, and the centre too.", "The shares of the highest filled and the lowest empty state are means over any states that are degenerate with them. Those within 0.3 eV can differ, since a flatter band nearby can outweigh that state.", "The rest of the states lies in shells that aren't named, such as most elements' outer s, or in no orbital, as between the atoms. Most metals' empty p shells aren't projected on, so their neighbours' counts and shares take in part of that weight.", "These states are calculated without spin–orbit coupling, which would split Tl 6p and W 5d.", "The remaining notes are on the crystal's structure and ground state.", "In a wide-gap oxide of Ti, V, Nb, Ta, Mo or W, the gap in r²SCAN is typically 0 to 15% below the measured edge of absorption, by our tests.", "With spin–orbit coupling a gap in r²SCAN is usually too narrow, so it needn't be nearer the real one than the gap without."], "caution": "The crystal's structure or ground state is in some doubt; see the notes after the results.", "values": {"filled_shells": {"Tl 6s": {"electrons_per_atom": 1.9, "centre_eV": -2.89, "lower_mark_eV": -4.6, "upper_mark_eV": -1.1}, "Tl 6p": {"electrons_per_atom": 0.3, "centre_eV": -2.45, "lower_mark_eV": -4.7, "upper_mark_eV": -0.7}, "Nb 4d": {"electrons_per_atom": 2.5, "centre_eV": -3.4, "lower_mark_eV": -5.3, "upper_mark_eV": -1.4}, "W 5d": {"electrons_per_atom": 3.0, "centre_eV": -4.11, "lower_mark_eV": -5.7, "upper_mark_eV": -1.9}, "O 2p": {"electrons_per_atom": 4.8, "centre_eV": -2.16, "lower_mark_eV": -4.9, "upper_mark_eV": -0.4}}, "shares_within_0.3_eV_of_the_valence_band_top_percent": {"O 2p": 96, "Tl 6s": 1, "Nb 4d": 1, "the rest": 1}, "shares_within_0.3_eV_of_the_conduction_band_bottom_percent": {"W 5d": 53, "O 2p": 23, "Nb 4d": 16, "Tl 6p": 6, "the rest": 3}, "shares_of_the_highest_filled_state_percent": {"O 2p": 98, "the rest": 1}, "shares_of_the_lowest_empty_state_percent": {"W 5d": 53, "Nb 4d": 23, "O 2p": 20, "the rest": 4}}, "structure": {"cell": {"a": 7.285, "b": 7.351, "c": 10.395}, "sites": [["Tl", "4e", 0, 0.25, 0.6651], ["Nb", "4a", 0, 0, 0], ["W", "4c", 0.25, 0.25, 0.25], ["O", "4e", 0, 0.25, 0.3071], ["O", "4e", 0, 0.25, 0.9333], ["O", "16j", 0.1892, 0.067, 0.1282]], "relaxed_in": "r²SCAN", "starting_structure": "a calculated one from the Materials Project"}, "ground_state": {"method": "r²SCAN", "program": "our DFT code", "energy_above_hull_meV_per_atom": 24, "magnetic_order": "none"}, "notes_on_the_results": {"notes": ["The remaining notes are on the crystal's structure and ground state.", "The crystal's relaxation moved far from the starting structure.", "The crystal lies 24 meV per atom above another structure of this formula, one from our own calculations in space group Ima2."]}, "run_times": {"this_property": ["Our DFT code, r²SCAN single point with density of states (18 atoms, 5×5×5 k-mesh, 11×11×11 k-mesh for the density of states): 48 s on 16 vCPUs (Intel Xeon)."]}}